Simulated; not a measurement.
{"series": "Ru–S pairs in conductors", "what_changes": "the host", "about": "These values are gathered from the members' own records, and the series may have further members that aren't given here. A pair of members is compared in the methods that have both. The methods disagree on it if two put it in opposite orders, each by more than any stated margin, and it's otherwise too close to tell if one is within that margin. Signs are counted likewise. A percentage is null where the mean size is within the margin. Agreement between methods doesn't show that they're right.", "quantities": [{"quantity": "the greatest binding energy among the forms calculated, positive where the two attract, in eV", "methods_and_checks": ["Plane-wave PAW DFT in VASP 6.6.1, at 0 K and with no zero-point energy, in one periodic supercell of the ideal crystal. The learned potential PET-MAD proposed starts, and r²SCAN relaxed them. PBEsol and RPBE are single points on those structures, scaled to each one's own volume, and might themselves prefer others. All three share r²SCAN's corrections for a denser k-mesh and for elastic images. Against five measured pairs of substitutional metals in Cu and Ag, r²SCAN's mean error is 0.03 eV (29%), and it missed our mark on their differences, so close members may be out of order. It binds six measured pairs with interstitial guests in Nb and Ta 8 to 80% too weakly, which met our mark for two interstitials, and missed it for an interstitial with a substitutional guest. Compounds haven't been checked. In three tests in Al and Cu, a larger cell moved r²SCAN's values by 0.001 to 0.08 eV (2 to 60%)."], "members": [{"member": "Cu, with Ru (in place of Cu) and S (in place of Cu)", "note": "r²SCAN's are 2.30 Å apart.", "r²SCAN": 0.193, "PBEsol": 0.217, "RPBE": 0.203}, {"member": "Mo, with Ru (in place of Mo) and S (in place of Mo)", "note": "r²SCAN's are 3.00 Å apart.", "r²SCAN": 0.375, "PBEsol": 0.338, "RPBE": 0.323}], "agreement": {"margin": 0.02, "all methods": {"on_each_member's_sign": {"agree": 2, "disagree": 0}, "on_each_pair's_order": {"agree": 1, "disagree": 0}}, "PBEsol against r²SCAN": {"on_each_member's_sign": {"agree": 2, "disagree": 0}, "on_each_pair's_order": {"agree": 1, "disagree": 0}, "mean_difference": -0.0065, "mean_absolute_difference_as_percent_of_the_mean_size": 10.7, "mean_absolute_difference_in_changes_between_members_as_percent_of_their_mean_size": 33.5}, "RPBE against r²SCAN": {"on_each_member's_sign": {"agree": 2, "disagree": 0}, "on_each_pair's_order": {"agree": 1, "disagree": 0}, "mean_difference": -0.021, "mean_absolute_difference_as_percent_of_the_mean_size": 10.9, "mean_absolute_difference_in_changes_between_members_as_percent_of_their_mean_size": 34.1}}}, {"quantity": "the binding energy of the closest form calculated (r²SCAN's lowest of any within 0.15 Å of the least distance), positive where the two attract, in eV", "methods_and_checks": ["Plane-wave PAW DFT in VASP 6.6.1, at 0 K and with no zero-point energy, in one periodic supercell of the ideal crystal. The learned potential PET-MAD proposed starts, and r²SCAN relaxed them. PBEsol and RPBE are single points on those structures, scaled to each one's own volume, and might themselves prefer others. All three share r²SCAN's corrections for a denser k-mesh and for elastic images. Against five measured pairs of substitutional metals in Cu and Ag, r²SCAN's mean error is 0.03 eV (29%), and it missed our mark on their differences, so close members may be out of order. It binds six measured pairs with interstitial guests in Nb and Ta 8 to 80% too weakly, which met our mark for two interstitials, and missed it for an interstitial with a substitutional guest. Compounds haven't been checked. In three tests in Al and Cu, a larger cell moved r²SCAN's values by 0.001 to 0.08 eV (2 to 60%)."], "members": [{"member": "Cu, with Ru (in place of Cu) and S (in place of Cu)", "note": "r²SCAN's are 2.30 Å apart.", "r²SCAN": 0.193, "PBEsol": 0.217, "RPBE": 0.203}, {"member": "Mo, with Ru (in place of Mo) and S (in place of Mo)", "note": "r²SCAN's are 2.44 Å apart.", "r²SCAN": 0.359, "PBEsol": 0.337, "RPBE": 0.318}], "agreement": {"margin": 0.02, "all methods": {"on_each_member's_sign": {"agree": 2, "disagree": 0}, "on_each_pair's_order": {"agree": 1, "disagree": 0}}, "PBEsol against r²SCAN": {"on_each_member's_sign": {"agree": 2, "disagree": 0}, "on_each_pair's_order": {"agree": 1, "disagree": 0}, "mean_difference": 0.001, "mean_absolute_difference_as_percent_of_the_mean_size": 8.3, "mean_absolute_difference_in_changes_between_members_as_percent_of_their_mean_size": 27.7}, "RPBE against r²SCAN": {"on_each_member's_sign": {"agree": 2, "disagree": 0}, "on_each_pair's_order": {"agree": 1, "disagree": 0}, "mean_difference": -0.0155, "mean_absolute_difference_as_percent_of_the_mean_size": 9.2, "mean_absolute_difference_in_changes_between_members_as_percent_of_their_mean_size": 30.7}}}]}